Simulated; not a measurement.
{"material": "amorphous Si₅₅B₂₃Al₂₂ oxynitride with 50% N", "nominal_atomic_percent": {"Al": 9.09, "B": 9.5, "N": 29.34, "O": 29.34, "Si": 22.73}, "how_its_cells_were_made": "The learned potential PET-MAD-S 1.6 cooled 6 melts of about 100 atoms (starting temperature 3900 to 4300 K) at 110 to 120 K/ps, with its pressure corrected to DFT's, to 45% of their starting temperature, and then to 300 K in a few ps. VASP, in r²SCAN+rVV10 without spin, then relaxed each glass's atoms and volume at 0 K. Springs kept the hot anions from pairing. So fast a quench leaves more disorder than a real glass has, and the composition may really crystallise or unmix.", "caution": "Some of these results are doubtful; see the notes after them.", "cell": "Number 1 of 6. One cell's values scatter about the glass's.", "atoms_in_the_cell": {"Al": 9, "B": 10, "N": 29, "O": 29, "Si": 22}, "structure": {"method": "A learned potential's quench, last relaxed in r²SCAN+rVV10 by our DFT code.", "cubic_cell_side_angstrom": 10.447, "positions_angstrom": {"Al": [[3.4, 4.16, 5.18], [2.24, 7.13, 4.76], [6.93, 2.95, 6.59], [0.99, 4.5, 9.12], [2.99, 5.39, 2.46], [10.25, 2.75, 0.76], [1.57, 0.22, 9.96], [2.11, 2.19, 7.72], [2.88, 2.36, 1.44]], "B": [[10.33, 8.43, 0.02], [4.98, 6.51, 9.76], [7.53, 3.17, 1.74], [2.0, 0.63, 3.29], [4.27, 1.32, 9.93], [7.51, 4.33, 8.52], [5.03, 5.09, 7.61], [0.94, 9.54, 7.58], [0.75, 8.98, 3.91], [8.62, 1.06, 2.17]], "N": [[6.44, 5.97, 4.07], [0.11, 1.1, 0.14], [1.95, 6.42, 9.06], [10.24, 7.04, 0.18], [8.33, 0.01, 1.25], [7.67, 5.09, 9.76], [4.95, 0.25, 9.26], [6.57, 4.08, 2.0], [10.36, 9.65, 4.87], [5.69, 7.9, 5.35], [4.47, 5.34, 6.32], [2.41, 6.9, 1.55], [1.5, 0.2, 8.02], [1.61, 9.69, 3.0], [0.28, 8.33, 7.24], [6.43, 1.24, 7.02], [4.61, 5.31, 9.03], [2.97, 1.27, 10.44], [8.72, 0.9, 8.59], [1.71, 6.19, 6.15], [2.17, 4.32, 3.77], [1.38, 8.87, 0.26], [7.4, 3.44, 4.84], [9.51, 1.95, 5.91], [3.23, 1.23, 2.8], [1.09, 1.48, 4.04], [8.31, 3.46, 7.78], [8.57, 2.41, 1.56], [10.31, 4.41, 0.08]], "O": [[6.26, 4.39, 7.63], [6.91, 9.27, 8.42], [0.18, 5.34, 7.76], [5.47, 6.27, 0.63], [9.91, 3.41, 3.54], [6.37, 8.84, 0.49], [3.79, 1.91, 7.28], [0.45, 2.76, 8.21], [9.45, 9.16, 9.8], [1.95, 3.53, 6.32], [3.02, 8.5, 5.38], [8.86, 0.91, 3.49], [8.19, 6.07, 1.45], [3.72, 6.35, 3.95], [8.52, 7.56, 5.2], [2.55, 3.61, 9.03], [8.38, 9.77, 6.45], [5.9, 0.34, 2.15], [1.23, 2.89, 1.81], [9.85, 4.67, 5.57], [4.76, 10.18, 4.33], [4.88, 2.63, 9.88], [0.82, 7.62, 3.9], [4.84, 3.8, 4.14], [3.48, 4.14, 1.05], [7.19, 8.56, 3.05], [4.89, 7.75, 9.22], [4.51, 9.8, 6.92], [3.89, 9.19, 1.88]], "Si": [[4.49, 9.1, 5.49], [1.06, 3.11, 3.43], [6.96, 9.58, 1.78], [1.54, 7.05, 0.09], [4.43, 0.04, 2.78], [2.35, 8.65, 1.8], [7.56, 0.08, 7.62], [10.04, 0.86, 4.65], [9.08, 3.39, 4.95], [3.93, 3.97, 9.86], [5.7, 9.17, 9.5], [9.43, 2.22, 7.7], [6.83, 5.41, 0.82], [9.17, 0.29, 10.15], [4.9, 0.76, 7.57], [9.21, 5.66, 0.19], [6.35, 4.29, 3.8], [1.14, 6.8, 7.63], [7.09, 7.56, 4.35], [0.82, 4.79, 6.27], [9.45, 8.69, 5.93], [5.05, 6.34, 5.04]]}}, "density": {"method": "The volume that VASP's r²SCAN+rVV10 gave after the learned potential's quench.", "known_error": "It was 4% from the measured density (root mean square) in 45 oxide glasses and dense films.", "g_per_cm3": 2.68}, "thermal_conductivity": {"method": "Calculated by the harmonic theory of Allen and Feldman, in r²SCAN+rVV10 without spin, by our plane-wave PAW DFT code. That relaxed the cell's atoms again at its volume, to 0.003 eV/Å, and found its force constants by perturbation theory, at 500 eV and Γ. They were interpolated to 4×4×4 wavevectors, with the long-ranged forces of the Born charges. A mode's diffusivity sums its couplings to the others by the heat flux, and we gave that sum's delta function a Gaussian's standard deviation of 1.8 meV, which is four spacings of the lower half of the modes. The modes have Bose–Einstein statistics, and the structure is frozen at every temperature. Anharmonicity, the long free paths of sound waves, any electrons' heat and a film's interfaces are left out.", "known_error": "It usually reads low, and it failed its check on films. For about 55 bulk oxide glasses at room temperature, it gave a median 0.8 of the measured value, and 0.65 to 1.1 for eight in ten. About a quarter of those were measured as diffusivities, which we multiplied by our own heat capacities. For 19 oxide and nitride films the median was 0.8 too, but that range was 0.5 to 1.6, and it predicted the changes between one laboratory's films no better than assuming none. In–Zn and In–Ga–Zn oxides read 0.45 to 0.75, and no oxide of Hf or Zr could be checked. Other temperatures are nearly unchecked, and the cold values can be much lower still, as Si₃N₄'s was at 100 K.", "at_300_k_w_per_m_k": 1.12, "along_x_y_and_z_at_300_k_w_per_m_k": [1.09, 1.16, 1.1], "by_temperature_w_per_m_k": {"100 K": 0.441, "150 K": 0.688, "200 K": 0.874, "250 K": 1.01, "300 K": 1.12, "400 K": 1.26, "500 K": 1.35, "600 K": 1.4}}, "dielectric_response": {"method": "Perturbation theory in r²SCAN+rVV10 by our DFT code, on a shifted 2×2×2 mesh, with the ions' part from the harmonic modes at Γ. One soft mode can dominate that part in a cell.", "known_error": "These weren't themselves checked against measurements. In 356 oxide cells both constants were a median 2% above those of a method in VASP, whose static constant erred by about 25% against measured oxides. That one was 1.6 to 1.8 times too high for five of nine films with much La or Zr, and only 0.4 to 0.6 of the four highest measured constants, those of Nb₂O₅, SrTa₂O₆, LaLuO₃ and a bismuth borate.", "electronic_dielectric_constant": 3.16, "static_dielectric_constant": 6.66, "mean_born_charges_e": {"Al": 2.82, "B": 2.02, "N": -2.16, "O": -1.86, "Si": 3.23}}, "notes_on_the_results": {"caution": ["In this cell, as last relaxed in r²SCAN+rVV10 by our DFT code, boron has only two neighbours within 2 Å at 2 of 10 sites. The learned potential's fast quench often leaves such atoms, which a real glass needn't have. In r²SCAN+rVV10, cells with them typically have a harmonic mode at 1,800 to 2,100 cm⁻¹, which cells without them lack."]}, "run_times": ["r²SCAN+rVV10 relaxation, perturbation theory with a field and Allen–Feldman sums in our DFT code (99 atoms): 316 s on 16 vCPUs (AMD EPYC)."]}